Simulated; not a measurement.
{"formula": "MgFeRh2", "space_group": "P4/mmm", "property": "Bader charges", "method": {"name": "r²SCAN, with Bader's analysis of the density", "program": "our DFT code", "known_error": "In our tests on over 100 crystals, our DFT code's and VASP's mean charges of an element differed by 0.01 e in the median, and by about 0.3 e at most, in perchlorates, where our DFT code's match a calculation with all the electrons."}, "notes": ["A Bader charge is not an oxidation state: in a salt it's usually smaller, and in an alloy it also counts how the atoms share the space.", "Our own script averages the atoms' charges, and gives any maximum of the density on a bond between two like atoms of a non-metal or metalloid to those atoms.", "Electrons between the atoms, as in an electride, count as an atom's unless the density has a maximum there.", "The remaining notes are on the crystal's structure and ground state.", "r²SCAN puts the magnetic metals Cr, Fe and Co too low in energy beside many of their compounds, so one that has been made can seem unstable, most of all where that element is among its competing phases.", "r²SCAN can give a metal moments that are too large, or that the real one lacks, and can choose the wrong order."], "structure": {"cell": {"a": 4.288, "c": 3.02}, "sites": [["Mg", "1a", 0, 0, 0], ["Fe", "1c", 0.5, 0.5, 0], ["Rh", "2e", 0, 0.5, 0.5]], "relaxed_in": "r²SCAN", "starting_structure": "a calculated one from the Open Quantum Materials Database"}, "values": {"mean_charges_e": {"Mg": 1.6, "Fe": 0.6, "Rh": -1.1}, "mean_basin_volumes_Å3": {"Mg": 4.8, "Fe": 11.1, "Rh": 19.8}}, "ground_state": {"method": "r²SCAN", "program": "our DFT code", "energy_above_hull_meV_per_atom": 33, "magnetic_order": "ferromagnetic"}, "notes_on_the_results": {"notes": ["The remaining notes are on the crystal's structure and ground state.", "The crystal lies 33 meV per atom above another structure of this formula, one from OQMD in space group P4/mmm too but with its atoms arranged differently."]}, "run_times": {"this_property": ["Our DFT code, r²SCAN single point with Bader charges (4 atoms, 3,630 k-points, spin-polarised): 71 s on 4 vCPUs (AMD EPYC)."]}}